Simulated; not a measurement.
{"formula": "KZr2Te6", "space_group": "Amm2", "property": "optical response and colour of a metal", "method": {"name": "r²SCAN+rVV10", "program": "dft", "known_error": "In our tests on 21 metals, its reflectance near 633 nm missed the measured one by 4 percentage points in the median, but by 19 to 28 in copper, TiN and AuAl₂, and in an earlier test by 38 in VN."}, "notes": ["The spectrum is that of independent particles, without local fields or spin–orbit coupling. The free electrons' damping isn't calculated, but taken as 0.1 eV. The transitions between bands are smeared by 0.1 eV, and their lifetimes, which would smooth peaks and dips, are left out.", "A reflectance is a flat surface's at normal incidence, and the colour is that of its mirror reflection in daylight. They and ε are means over polarisations. The film is free-standing and has that mean ε, and the sunlight is AM1.5G. The sphere is far smaller than the wavelength, and a value for a range is a mean over photon energy. The dip is the lowest clear local minimum from 390 to 750 nm, and its place is only rough.", "The lowest plasmon is taken as the first energy at which ε₁ rises through zero with an ε₂ under 2, or under 5 if that zero is sharp. The strongest peak of energy loss can lie far higher. Over 8 eV ε₁ often grazes zero, so the plasmon can be many eV wide, and another zero could have counted. Its energy hasn't been tested against measurement."], "caution": "Some of these results are doubtful; see the notes after them.", "values": {"unscreened_plasma_energy_of_free_electrons_eV": 4.0, "least_unscreened_plasma_energy_over_polarisations_eV": 0.42, "polarisation_of_plasmon_and_onset": "along a", "lowest_plasmon_eV": 15.05, "interband_onset_eV": 0.45, "reflectance_percent": {"450 nm": 36, "550 nm": 32, "633 nm": 33, "650 nm": 33}, "permittivity_at_633_nm": {"ε1": 6.3, "ε2": 5.9}, "dip_in_reflectance": {"wavelength_nm": 520, "reflectance_percent": 31}, "interband_ε2": {"0.5 eV": 0.91, "0.75 eV": 2.1, "1 eV": 3.6, "1.25 eV": 3.9, "1.5 eV": 6.4, "2 eV": 5.8, "3 eV": 10, "5 eV": 8.6}, "colour_CIELAB": {"L*": 64, "a*": 3, "b*": -4, "C*": 5}, "sunlight_absorbed_by_an_opaque_piece_percent": 59, "daylight_through_a_10_nm_film_percent": 53, "width_of_hyperbolic_range_eV": 1.11, "absorption_of_a_small_sphere_in_water_um2_per_um3": {"400 to 700 nm": 10, "700 to 1350 nm": 5.8}, "mean_interband_ε2_from_800_to_2500_nm": 3.5}, "structure": {"cell": {"a": 5.968, "b": 4.029, "c": 23.435}, "sites": [["K", "2a", 0, 0, 0], ["Zr", "2a", 0, 0, 0.1806], ["Zr", "2b", 0.5, 0, 0.8228], ["Te", "2a", 0, 0, 0.7725], ["Te", "2b", 0.5, 0, 0.2309], ["Te", "4c", 0.2474, 0, 0.6093], ["Te", "4c", 0.2558, 0, 0.3939]], "relaxed_in": "r²SCAN+rVV10", "starting_structure": "a calculated one, made by putting other elements into a structure from the Materials Project or the Crystallography Open Database and relaxing it with the learned potential PET-OMat"}, "ground_state": {"method": "r²SCAN+rVV10", "program": "dft", "energy_above_hull_meV_per_atom": 0, "magnetic_order": "none"}, "notes_on_the_results": {"notes": ["The free electrons' plasma energy is 4.00 eV (6.8 along a, 1.0 along b and 0.4 along c). The plasmon is given for light polarised along a, where the crystal conducts best. That polarisation's ε₁ first rises through zero at 1.97 eV, but with an ε₂ of 9.1 that is too damped to count as a plasmon. The lowest zero that is sharp, or has little loss, is the plasmon at 15.05 eV.", "Up to 8 eV, the mean ε₂ of the transitions between bands has a local peak of 13 at 3.2 eV. For light polarised along a, the ε₂ of the transitions between bands first reaches 1 at 0.45 eV. A clear window, in which it stays under 1 just above the plasmon, is looked for only where the plasmon lies under 5 eV.", "At 633 nm, by axis, ε is −0.08 + 9.0i along a, 9.0 + 3.6i along b and 10 + 5.0i along c. Depending on the polarisation, it reflects 41% along a, 27% along b and 30% along c, a contrast of 14 points.", "Between 0.5 and 5 eV, a small sphere of it in water absorbs with its most prominent peak at 2.24 eV, where its cross-section for each volume is 11 μm² per μm³ and ε is 0.59 + 8.2i for the polarisation that absorbs most. By 5 eV that cross-section has risen further, to 59. The sphere's plasmon needs ε₁ near −3.5 and a small ε₂.", "From 0.3 eV, the lowest energy that is looked at, to 1.41 eV the crystal is hyperbolic: ε₁ is negative for one polarisation and positive for another, and in both larger in size than ε₂. The loss matters least at 0.87 eV, where ε is −48 + 8.4i along a, 15 + 6.8i along b and 10 + 0.48i along c. Its upper end is set by the negative ε₁, and just beyond it ε is −7.3 + 7.4i along a.", "Its free electrons move almost only along one direction. Such a metal often opens a gap by a Peierls distortion, which needs a larger cell or less symmetry than the relaxation allows."]}, "run_times": {"this_property": ["r²SCAN+rVV10 single point with independent-particle optics (9 atoms, 288 k-points, 152 bands, k·p interpolation between the k-points): 86 s on 16 vCPUs (Intel Xeon)."]}}